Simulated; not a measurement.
{"formula": "LiFe(SeO4)2", "space_group": "C2/m", "property": "band gap and magnetic moments under pressure", "method": {"name": "r²SCAN+U (U = 2.5 eV on Fe), from cells of slightly less and more volume with the shape and atoms relaxed, at 0 K", "program": "dft", "known_error": "In our tests of r²SCAN on nine mostly stiff crystals without moments, the gap's dE/d ln V was on average 1.0 eV from the measured one and its dE/dP 7 meV per GPa, though a soft crystal's error per GPa can be many times that, and those tests say nothing of a magnet's slopes."}, "notes": ["The remaining notes are on the crystal's structure and ground state.", "In our tests on oxides, the gap in r²SCAN with a U missed measured ones by 0.5 eV on average, and was about as often too wide as too narrow.", "r²SCAN+U can choose the wrong magnetic order, or give one to a crystal that really has none."], "structure": {"cell": {"a": 8.171, "b": 5.449, "c": 6.567, "beta": 92.33}, "sites": [["Li", "2a", 0, 0, 0], ["Fe", "2c", 0, 0, 0.5], ["Se", "4i", 0.3478, 0, 0.2582], ["O", "4i", 0.2416, 0, 0.0477], ["O", "4i", 0.2381, 0, 0.4641], ["O", "8j", 0.03, 0.2546, 0.7274]], "relaxed_in": "r²SCAN+U (U = 2.5 eV on Fe)", "starting_structure": "a calculated one, made by putting other elements into a structure from the Materials Project or the Crystallography Open Database and relaxing it with the learned potential PET-OMat"}, "values": {"gap_slope_with_pressure_meV_per_GPa": -47.5, "gap_slope_with_log_volume_eV": 1.43, "least_direct_gap_slope_with_log_volume_eV": 1.45, "log_moment_slope_with_log_volume": 0.0, "hydrostatic_bulk_modulus_GPa": 30.0}, "ground_state": {"method": "r²SCAN+U", "program": "dft", "energy_above_hull_meV_per_atom": 6, "band_gap_eV": 2.4, "magnetic_order": "antiferromagnetic"}, "notes_on_the_results": {"notes": ["With 2% less and more volume (steps of 0.02 in ln V), and the shape and atoms relaxed, in the same magnetic order, the pressure changes by +0.67 and −0.53 GPa, which is a bulk modulus of 30.0 GPa. Each 1% of volume changes a by 0.22%, b by 0.06% and c by 0.74%, and the angles too.", "The r²SCAN+U gap changes by −28 meV when squeezed and by +29 meV when stretched, so dE/d ln V is 1.43 eV and dE/dP is −47.5 meV per GPa.", "The least direct gap changes by −29 meV when squeezed and by +30 meV when stretched, so its dE/d ln V is 1.45 eV and its dE/dP is −48.4 meV per GPa.", "The integral of the spin density's size, which is 0.41 μB per atom, changes by −0.01% when squeezed and by +0.01% when stretched, so d ln m/d ln V is 0.00."]}, "run_times": {"this_property": ["r²SCAN+U relaxation in a fixed cell, 9 runs (24 atoms, 140 k-points, spin-polarised): from 39 s to 2.6 min (both of those: 6 steps) on 16 vCPUs, summing to 13 min.", "r²SCAN+U single point with band energies, 3 runs (24 atoms, 140 k-points, bands at 84 k-points, spin-polarised): 20 to 50 s each on 16 vCPUs, summing to 2.0 min.", "Together these used 3.9 vCPU-hours."]}}